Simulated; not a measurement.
{"formula": "HfSnO4", "space_group": "Cmmm", "property": "lattice thermal conductivity", "of": {"temperature_K": 600}, "method": {"name": "the phonons' Boltzmann equation with three-phonon, four-phonon and isotope scattering, and wave-like tunnelling between branches, on forces from r²SCAN", "program": "The DFT code, phono3py 4.13 and FourPhonon 1.3, with our own scripts for the force constants", "known_error": "In our test of r²SCAN near 300 K on 44 crystals that are bonded in three dimensions, it lay typically 13% above single crystals' measured values and 50% above polycrystals', and one in ten was off by a factor of 2."}, "notes": ["The crystal is taken as perfectly ordered, and any mixing of its elements on one kind of site, as in a solid solution, would usually lower the conductivity, and greatly if their masses differ widely.", "The conductivity is a mean over directions, for the perfect lattice as it is at 0 K, whether or not that survives to this temperature.", "The force constants were fitted to the forces in 156 randomly displaced supercells, with Born charges found by perturbation theory with r²SCAN.", "The strongest bonds set the cubic forces' share, which says little of a loosely held atom.", "The carriers' medians are weighted by the heat that each mode carries, and that of the free path needn't be the product of the other two. These medians follow whichever modes still carry the heat, so more scattering can raise them.", "Branches are counted from the lowest at each wavevector.", "The phonons' mesh has 1,666 wavevectors, and a listed mode's share of the heat is that of all its equivalent wavevectors together. The modes nearest Γ also stand for the longer waves that the mesh misses, so their shares, and those of the lowest frequencies, depend on the mesh.", "Tunnelling between branches is in the conductivity, and is left out of the shares of the heat and of the medians.", "The grains' walls are taken to scatter every phonon. The values by axis within one grain have the bulk crystal's tunnelling.", "Wavevectors q are in the reciprocal axes of the conventional cell.", "The values leave out spin–orbit coupling.", "The remaining notes are on the crystal's structure and ground state.", "The gap in r²SCAN is typically 20 to 30% too narrow, by our tests."], "structure": {"cell": {"a": 6.779, "b": 6.831, "c": 3.201}, "sites": [["Hf", "2a", 0, 0, 0], ["Sn", "2c", 0.5, 0, 0.5], ["O", "4h", 0.1957, 0, 0.5], ["O", "4i", 0, 0.3062, 0]], "relaxed_in": "r²SCAN", "starting_structure": "a calculated one, made by putting other elements into a structure from the Materials Project or the Crystallography Open Database and relaxing it with the learned potential PET-OMat"}, "values": {"conductivity_W_per_m_K": 15, "conductivity_by_axis_W_per_m_K": {"a": 12, "b": 11, "c": 21}, "isotopically_pure_conductivity_W_per_m_K": 15, "conductivity_in_100_nm_grains_W_per_m_K": 10, "conductivity_by_axis_within_one_100_nm_grain_W_per_m_K": {"a": 7.9, "b": 7.7, "c": 14}, "frequency_below_which_heat_is_carried_in_100_nm_grains_cm-1": {"50%": 110, "90%": 287}, "percent_of_heat_by_the_lowest_three_branches_in_100_nm_grains": 65, "lattice_thermal_diffusivity_mm2_per_s": 4.7, "isochoric_heat_capacity_MJ_per_m3_K": 3.1, "heat_carriers": {"median_free_path_nm": 31, "median_speed_km_per_s": 3.4, "median_lifetime_ps": 8.0, "percent_of_heat_capacity_that_carries_half_the_heat": 1.9}, "frequency_below_which_heat_is_carried_cm-1": {"50%": 90, "90%": 246}, "percent_of_heat_by_frequency_cm-1": {"0 to 50": 20, "50 to 100": 36, "100 to 150": 21, "150 to 200": 8, "200 to 250": 6, "250 to 300": 3, "300 to 350": 2, "over 350": 4}, "percent_of_heat_by_branch": {"1": 25, "2": 26, "3": 24, "4": 7, "5": 4, "6": 3, "7 to 18": 10}, "modes_that_carry_the_most_heat": [{"branch": 3, "at": "q = (0, 0, 1/17)", "equivalent_wavevectors": 2, "frequency_cm-1": 46, "speed_km_per_s": 7.4, "lifetime_ps": 69, "percent_of_heat": 2.9}, {"branch": 2, "at": "q = (0, 0, 1/17)", "equivalent_wavevectors": 2, "frequency_cm-1": 22, "speed_km_per_s": 3.5, "lifetime_ps": 200, "percent_of_heat": 1.9}, {"branch": 2, "at": "q = (1/7, 0, 0)", "equivalent_wavevectors": 2, "frequency_cm-1": 25, "speed_km_per_s": 3.5, "lifetime_ps": 160, "percent_of_heat": 1.8}, {"branch": 3, "at": "q = (1/7, 1/7, 1/17)", "equivalent_wavevectors": 8, "frequency_cm-1": 72, "speed_km_per_s": 6.2, "lifetime_ps": 17, "percent_of_heat": 1.7}, {"branch": 1, "at": "q = (1/7, 1/7, 1/17)", "equivalent_wavevectors": 8, "frequency_cm-1": 40, "speed_km_per_s": 3.3, "lifetime_ps": 49, "percent_of_heat": 1.4}, {"branch": 1, "at": "q = (0, 1/7, 1/17)", "equivalent_wavevectors": 4, "frequency_cm-1": 27, "speed_km_per_s": 3.1, "lifetime_ps": 95, "percent_of_heat": 1.4}, {"branch": 3, "at": "q = (1/7, 0, 1/17)", "equivalent_wavevectors": 4, "frequency_cm-1": 65, "speed_km_per_s": 6.8, "lifetime_ps": 20, "percent_of_heat": 1.3}, {"branch": 2, "at": "q = (1/7, 0, 1/17)", "equivalent_wavevectors": 4, "frequency_cm-1": 38, "speed_km_per_s": 4.0, "lifetime_ps": 50, "percent_of_heat": 1.2}], "heat_capacity_weighted_anharmonic_linewidth_percent_of_frequency": 2.5, "cubic_forces_at_classical_thermal_displacements_percent_of_harmonic": 19, "four_phonon_percent_of_heat_carrying_phonons_scattering": 7, "tunnelling_percent_of_conductivity": 3}, "ground_state": {"method": "r²SCAN", "program": "dft", "energy_above_hull_meV_per_atom": 26, "magnetic_order": "none"}, "notes_on_the_results": {"notes": ["The conductivity would be 8% higher without four-phonon scattering, and 1% higher in the relaxation-time approximation.", "Our own correction for the longest sound waves, which phono3py's mesh samples poorly, gives 9% of the conductivity.", "Tunnelling isn't calculated again for the mean values without four-phonon scattering, with one isotope of each element and in grains, but is held at 0.46 W/(m K).", "By the fitted force constants, the lowest optical mode at Γ is 121 cm⁻¹, moving the atoms mostly along c, with 49% of its kinetic energy on Sn and 44% on Hf; and the lowest mode of the waves that double the cell, at the zone-boundary point q = (1, 0, 0), is 65 cm⁻¹, moving the atoms mostly along a, with 55% of its kinetic energy on Hf and 37% on Sn.", "A separate calculation of its harmonic spectrum, by frozen waves, found no imaginary mode at its own wavevectors."]}, "run_times": {"this_property": ["Drawing of randomly displaced supercells: 2 s on 4 vCPUs (AMD EPYC).", "r²SCAN single point, 158 runs: from 7 s (18 atoms, 16 k-points) to 21 s (30 atoms, 12 k-points) on 4 vCPUs (AMD EPYC), summing to 35 min.", "r²SCAN single point, 2 runs (30 atoms, 3×3×3 k-mesh): 12 s each on 16 vCPUs (AMD EPYC).", "r²SCAN DFPT permittivity and Born charges with their ground state (6 atoms, 128 k-points, further k-points of its own for the field's response): 17 s on 4 vCPUs (Intel Xeon Platinum 8488C).", "phono3py and FourPhonon, phonon Boltzmann transport with three-phonon scattering and randomly sampled four-phonon processes, after a fit of force constants to given forces (6 atoms, 1,666 three-phonon q-points): 2.5 min on 16 vCPUs (Intel Xeon).", "Together these used 3.2 vCPU-hours."]}}